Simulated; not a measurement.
{"formula": "Cu4CdZnSn2S8", "space_group": "P-42m", "property": "point defect", "of": {"defect": "Al on Sn's site", "site": ["Sn", "1c", 0, 0, 0.5]}, "method": {"name": "r²SCAN supercell at one k-point, searched from several starting structures in PBEsol, corrected for its size, and set against HSE06's band edges", "program": "VASP 6.6.1, with our DFT code for the band edges and the permittivity, and pydefect 0.10.1 for the correction", "known_error": "Twenty-four acceptors' levels were 0.26 eV from measured ones on average, and mostly too deep; formation energies were 0.5 eV off for Schottky and Frenkel pairs, nearly all in halides, and a like calculation of neutral oxygen vacancies was 0.8 eV off."}, "notes": ["Only the nearest neighbours are listed, so longer bonds may be left out.", "The remaining notes are on the crystal's structure and ground state.", "r²SCAN puts Cu's and Ag's filled d levels too high, so such a compound's gap is typically 0.6 to 1.1 eV too narrow, and can close."], "caution": "Some of these results are doubtful; see the notes after them.", "structure": {"cell": {"a": 5.488, "c": 10.894}, "sites": [["Cu", "4m", 0, 0.5, 0.256], ["Cd", "1a", 0, 0, 0], ["Zn", "1b", 0.5, 0.5, 0.5], ["Sn", "1c", 0, 0, 0.5], ["Sn", "1d", 0.5, 0.5, 0], ["S", "4n", 0.2569, 0.2569, 0.142], ["S", "4n", 0.2558, 0.2558, 0.6303]], "relaxed_in": "r²SCAN", "starting_structure": "a calculated one from the Materials Project"}, "values": {"host_band_gap_eV": 1.14, "stable_charges": [0, -1], "transition_levels": [{"charges": "0/-1", "above_valence_band_eV": 0.06, "below_conduction_band_eV": 1.07, "kind": "shallow acceptor"}], "formation_energy_with_fermi_level_at_valence_band_top_eV": {"0": 0.9, "-1": 0.96}, "formation_energy_with_fermi_level_in_mid_gap_eV": 0.39, "growth_for_these_energies": {"favours_the_defect": "most", "chemical_potentials_from_elements_at_0_K_eV": {"Al": -2.21, "Sn": -0.14}, "in_equilibrium_with": ["the phases into which the crystal would decompose, in its place", "solid SnS from the Materials Project", "solid Cu₃SnS₄ from Alexandria", "solid CuAlS₂ from the Materials Project"]}}, "ground_state": {"method": "r²SCAN", "program": "our DFT code", "energy_above_hull_meV_per_atom": 10, "magnetic_order": "none"}, "notes_on_the_results": {"notes": ["Charges from +1 to −1 were calculated, in a supercell of 64 atoms whose images lie 11.0 Å apart. There, at one mean-value k-point, away from Γ, VASP relaxed nine defect structures with PBEsol, and then, with r²SCAN, the best at each charge that the defect held. A relaxation stops, often at its first step in the second functional, once it is predicted to gain under 4 meV more in the first or 8 meV in the second, and that gain is counted. One that runs out of steps may have up to 50 meV left. The size correction (after Kumagai and Oba) uses a static permittivity of 11.0 to 11.5 by axis, from our DFT code's perturbation theory with r²SCAN. That functional gives this crystal a direct gap of only 0.31 eV, so the permittivity is a rough one, from a coarse k-mesh that avoids the points of high symmetry. Of two sites it is on the one that is lowest at a charge of −1, by 0.01 eV in PBEsol. Its other charges were started only there, and on another site its levels may differ.", "Aligned by the mean electrostatic potential, HSE06's valence-band top lies 0.68 eV below r²SCAN's, and its conduction-band bottom 0.12 eV above r²SCAN's, whose gap is 0.33 eV with the supercell's settings. These values leave out spin–orbit coupling, which narrows the ground state's gap by 0.02 eV. Unless it is said below, a deep level stays put while those edges move, so its depth changes by that edge's shift.", "The level (0/−1) is shallow: no deeper state of its hole was found by a search that began in PBEsol, and a hydrogen-like model with a calculated band mass of 0.61 free-electron masses binds it by roughly 0.064 eV.", "At a charge of −1, it has 4 S at 2.28 Å, where Sn had 4 S at 2.44 Å.", "These energies put the crystal 10 meV per atom above its competing phases of other formulas, which is within the functional's error, so it is taken as level with them, which narrows the chemical potentials' range or fixes them.", "With the Fermi level less than 0.18 eV below the conduction-band bottom its energy is below zero, so it would form until it had pushed the Fermi level back."]}, "run_times": {"this_property": ["Our DFT code, r²SCAN single point (16 atoms, 36 k-points): 11 s on 4 vCPUs (Intel Xeon).", "Our DFT code, HSE06 single point with band energies (16 atoms, 75 k-points, bands at 4 k-points): 4.2 min on 16 vCPUs (Intel Xeon).", "Our DFT code, r²SCAN single point with band energies (16 atoms, 64 k-points, bands at 4 k-points): 12 s on 4 vCPUs (Intel Xeon).", "Our DFT code, r²SCAN DFPT permittivity and Born charges with their ground state (16 atoms, 32 k-points): 3.0 min on 16 vCPUs (Intel Xeon).", "Our DFT code, r²SCAN DFPT Γ-point phonons with their ground state (16 atoms, 32 k-points): 17 min on 16 vCPUs (Intel Xeon).", "pydefect, finite-size charge corrections, 8 runs: 3 to 4 s each on 4 vCPUs (AMD EPYC), summing to 29 s.", "Its runs, timed or not, include those on the perfect crystal, and any on an element, but not those behind its hull of competing phases."]}}